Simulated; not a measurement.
{"formula": "Ru4RhGa5", "space_group": "P4/mmm", "property": "magnetic ground state among collinear orders", "method": {"name": "r²SCAN", "program": "dft", "known_error": "On metals with no moment on V to Ni or in an f shell in our tests, it told rightly whether a magnet has a net moment or is an antiferromagnet in 4 of 7, gave moments to 7 of 18 that have no magnetic order, and made weak magnets' moments several times too large. Its competing phases and elements may have used any of our builds. Put on one zero, their energies agreed within 0.13 meV per atom in nine of ten, but about one magnetic run in fifty ended in another state."}, "notes": ["The moments are spins alone, and a site's is that within a sphere whose radius is about 0.4 of its atom's shortest bond.", "A label such as Ru1 counts that element's sites, in the structure's order."], "caution": "Some of these results are doubtful; see the notes after them.", "values": {"magnetic_order": "ferromagnetic", "kind_of_order_is_decided_in_this_method": false, "net_moment_μB_per_formula_unit": 0.42, "magnetisation_T": 0.036, "site_moments_μB": {"Ru1": 0.06, "Ru2": 0.15}, "spin_polarisation_at_fermi_level_percent": -4, "list_of_orders": [{"order": "spins opposed in all of the Ru2–Ru2 pairs at 11.99 Å", "energy_meV_per_magnetic_atom": -1.1}, {"order": "no moments", "energy_meV_per_magnetic_atom": 0}]}, "structure": {"cell": {"a": 2.999, "c": 14.985}, "sites": [["Ru", "2g", 0, 0, 0.1997], ["Ru", "2g", 0, 0, 0.4001], ["Rh", "1a", 0, 0, 0], ["Ga", "1d", 0.5, 0.5, 0.5], ["Ga", "2h", 0.5, 0.5, 0.1024], ["Ga", "2h", 0.5, 0.5, 0.3003]], "relaxed_in": "r²SCAN", "starting_structure": "a calculated one from the Alexandria database"}, "ground_state": {"method": "r²SCAN", "program": "dft", "energy_above_hull_meV_per_atom": 8}, "notes_on_the_results": {"notes": ["By their coarse meshes of k-points, the list's energies can be several meV off.", "The polarisation is averaged over about 0.1 eV, and is negative since it favours the minority spin.", "The magnetic order is undecided, since the lowest states are too close to rank with confidence. One of them has opposed spins and no net moment, and the values are for another. DFT often gives a metal weak moments that the real one lacks, so this one's may not be real.", "This is the lowest state found from 14 collinear starts. The list's distances and energies, per magnetic atom, are from rougher runs with fewer k-points, on the structure relaxed from parallel spins. With the full k-points, and relaxed only where that promised a gain, the best other state lies 0.1 meV per magnetic atom higher. The atoms that count as magnetic here are half of the Ru."]}}